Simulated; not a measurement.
{"series": "Responses to fields and strains: Fluorite oxides with 2 Ti on cation sites, in a cell of 32 formula units, as a (111) film at +2% strain", "what_changes": "the host", "about": "These values are gathered from the members' own records, and the series may have further members that aren't given here. A pair of members is compared in the methods that have both. The methods disagree on it if two put it in opposite orders, each by more than any stated margin, and it's otherwise too close to tell if one is within that margin. Signs are counted likewise. A percentage is null where the mean size is within the margin. Agreement between methods doesn't show that they're right.", "quantities": [{"quantity": "the polar phase's static permittivity normal to the film", "methods_and_checks": ["DFT, for one domain at 0 K, from structures that the learned potential PET-MAD proposed. Each functional has its own relaxations. Against measurements, the static permittivity of stress-free cells in r²SCAN+rVV10 had errors of −31 to +145% (8 values) in HfO2 and its alloys and −11 to +27% (6 values) in ZrO2 and its alloys."], "members": [{"member": "Hf0.5Zr0.5O2", "r²SCAN+rVV10": 26.4, "r²SCAN": 28.0, "PBEsol": 27.8, "LDA": 25.8}, {"member": "HfO2", "r²SCAN+rVV10": 23.8, "r²SCAN": 25.0, "PBEsol": 25.3, "LDA": 23.6}, {"member": "ZrO2", "r²SCAN+rVV10": 29.7, "r²SCAN": 31.5, "PBEsol": 30.9, "LDA": 28.7}], "agreement": {"margin": 0.3, "all methods": {"on_each_member's_sign": {"agree": 3, "disagree": 0}, "on_each_pair's_order": {"agree": 3, "disagree": 0}}, "r²SCAN against r²SCAN+rVV10": {"on_each_member's_sign": {"agree": 3, "disagree": 0}, "on_each_pair's_order": {"agree": 3, "disagree": 0}, "mean_difference": 1.53, "mean_absolute_difference_as_percent_of_the_mean_size": 5.8, "mean_absolute_difference_in_changes_between_members_as_percent_of_their_mean_size": 10.2}, "PBEsol against r²SCAN+rVV10": {"on_each_member's_sign": {"agree": 3, "disagree": 0}, "on_each_pair's_order": {"agree": 3, "disagree": 0}, "mean_difference": 1.37, "mean_absolute_difference_as_percent_of_the_mean_size": 5.1, "mean_absolute_difference_in_changes_between_members_as_percent_of_their_mean_size": 5.1}, "LDA against r²SCAN+rVV10": {"on_each_member's_sign": {"agree": 3, "disagree": 0}, "on_each_pair's_order": {"agree": 3, "disagree": 0}, "mean_difference": -0.6, "mean_absolute_difference_as_percent_of_the_mean_size": 2.3, "mean_absolute_difference_in_changes_between_members_as_percent_of_their_mean_size": 13.6}}}, {"quantity": "the polar phase's e33, in C/m²", "methods_and_checks": ["DFT, for one domain at 0 K, from structures that the learned potential PET-MAD proposed. Each functional has its own relaxations. Signs are for an axis along the polarisation, as counted from the fluorite structure. This quantity wasn't checked against measurements in HfO2 or ZrO2."], "members": [{"member": "Hf0.5Zr0.5O2", "r²SCAN+rVV10": -1.91, "r²SCAN": -2.07, "PBEsol": -1.78, "LDA": -1.96}, {"member": "HfO2", "r²SCAN+rVV10": -1.91, "r²SCAN": -2.04, "PBEsol": -1.81, "LDA": -1.85}, {"member": "ZrO2", "r²SCAN+rVV10": -1.98, "r²SCAN": -2.01, "PBEsol": -1.86, "LDA": -2.15}], "agreement": {"margin": 0.015, "all methods": {"on_each_member's_sign": {"agree": 3, "disagree": 0}, "on_each_pair's_order": {"agree": 0, "disagree": 3}}, "r²SCAN against r²SCAN+rVV10": {"on_each_member's_sign": {"agree": 3, "disagree": 0}, "on_each_pair's_order": {"agree": 0, "disagree": 2, "too_close_to_tell": 1}, "mean_difference": -0.107, "mean_absolute_difference_as_percent_of_the_mean_size": 5.5, "mean_absolute_difference_in_changes_between_members_as_percent_of_their_mean_size": 185.7}, "PBEsol against r²SCAN+rVV10": {"on_each_member's_sign": {"agree": 3, "disagree": 0}, "on_each_pair's_order": {"agree": 2, "disagree": 0, "too_close_to_tell": 1}, "mean_difference": 0.117, "mean_absolute_difference_as_percent_of_the_mean_size": 6.0, "mean_absolute_difference_in_changes_between_members_as_percent_of_their_mean_size": 42.9}, "LDA against r²SCAN+rVV10": {"on_each_member's_sign": {"agree": 3, "disagree": 0}, "on_each_pair's_order": {"agree": 2, "disagree": 0, "too_close_to_tell": 1}, "mean_difference": -0.0533, "mean_absolute_difference_as_percent_of_the_mean_size": 4.8, "mean_absolute_difference_in_changes_between_members_as_percent_of_their_mean_size": 328.6}}}, {"quantity": "the polar phase's d33 with its plane clamped, in pm/V", "methods_and_checks": ["DFT, for one domain at 0 K, from structures that the learned potential PET-MAD proposed. Each functional has its own relaxations. Signs are for an axis along the polarisation, as counted from the fluorite structure. This quantity wasn't checked against measurements in HfO2 or ZrO2."], "members": [{"member": "Hf0.5Zr0.5O2", "r²SCAN+rVV10": -1.45, "r²SCAN": -2.0, "PBEsol": -1.01, "LDA": -0.43}, {"member": "HfO2", "r²SCAN+rVV10": -1.25, "r²SCAN": -1.88, "PBEsol": -0.95, "LDA": -0.22}, {"member": "ZrO2", "r²SCAN+rVV10": -0.55, "r²SCAN": -0.42, "PBEsol": -0.16, "LDA": 0.2}], "agreement": {"margin": 0.05, "all methods": {"on_each_member's_sign": {"agree": 2, "disagree": 1}, "on_each_pair's_order": {"agree": 3, "disagree": 0}}, "r²SCAN against r²SCAN+rVV10": {"on_each_member's_sign": {"agree": 3, "disagree": 0}, "on_each_pair's_order": {"agree": 3, "disagree": 0}, "mean_difference": -0.35, "mean_absolute_difference_as_percent_of_the_mean_size": 40.3, "mean_absolute_difference_in_changes_between_members_as_percent_of_their_mean_size": 84.4}, "PBEsol against r²SCAN+rVV10": {"on_each_member's_sign": {"agree": 3, "disagree": 0}, "on_each_pair's_order": {"agree": 3, "disagree": 0}, "mean_difference": 0.377, "mean_absolute_difference_as_percent_of_the_mean_size": 34.8, "mean_absolute_difference_in_changes_between_members_as_percent_of_their_mean_size": 15.6}, "LDA against r²SCAN+rVV10": {"on_each_member's_sign": {"agree": 2, "disagree": 1}, "on_each_pair's_order": {"agree": 3, "disagree": 0}, "mean_difference": 0.933, "mean_absolute_difference_as_percent_of_the_mean_size": 86.2, "mean_absolute_difference_in_changes_between_members_as_percent_of_their_mean_size": 31.1}}}, {"quantity": "the tetragonal phase's static permittivity normal to the film, with its fourfold axis at about 55° to the film's normal", "methods_and_checks": ["DFT, for one domain at 0 K, from structures that the learned potential PET-MAD proposed. Each functional has its own relaxations. Against measurements, the static permittivity of stress-free cells in r²SCAN+rVV10 had errors of −31 to +145% (8 values) in HfO2 and its alloys and −11 to +27% (6 values) in ZrO2 and its alloys."], "members": [{"member": "Hf0.5Zr0.5O2", "note": "In every method the tetragonal cell has distorted with the cell's own period, and only 47% of the Hf and Zr that could have eight bonds keep them. That can halve its permittivity.", "r²SCAN+rVV10": 31.9, "r²SCAN": 35.0, "PBEsol": 32.7, "LDA": 28.5}, {"member": "HfO2", "note": "In every method the tetragonal cell has distorted with the cell's own period, and only 33 to 47% of the Hf and Zr that could have eight bonds keep them. That can halve its permittivity.", "r²SCAN+rVV10": 35.3, "r²SCAN": 40.5, "PBEsol": 36.6, "LDA": 32.3}, {"member": "ZrO2", "note": "In every method the tetragonal cell has distorted with the cell's own period, and only 60 to 73% of the Hf and Zr that could have eight bonds keep them. That can halve its permittivity.", "r²SCAN+rVV10": 32.8, "r²SCAN": 34.7, "PBEsol": 34.5, "LDA": 30.4}], "agreement": {"margin": 0.3, "all methods": {"on_each_member's_sign": {"agree": 3, "disagree": 0}, "on_each_pair's_order": {"agree": 2, "disagree": 0, "too_close_to_tell": 1}}, "r²SCAN against r²SCAN+rVV10": {"on_each_member's_sign": {"agree": 3, "disagree": 0}, "on_each_pair's_order": {"agree": 2, "disagree": 0, "too_close_to_tell": 1}, "mean_difference": 3.4, "mean_absolute_difference_as_percent_of_the_mean_size": 10.2, "mean_absolute_difference_in_changes_between_members_as_percent_of_their_mean_size": 97.1}, "PBEsol against r²SCAN+rVV10": {"on_each_member's_sign": {"agree": 3, "disagree": 0}, "on_each_pair's_order": {"agree": 3, "disagree": 0}, "mean_difference": 1.27, "mean_absolute_difference_as_percent_of_the_mean_size": 3.8, "mean_absolute_difference_in_changes_between_members_as_percent_of_their_mean_size": 26.5}, "LDA against r²SCAN+rVV10": {"on_each_member's_sign": {"agree": 3, "disagree": 0}, "on_each_pair's_order": {"agree": 3, "disagree": 0}, "mean_difference": -2.93, "mean_absolute_difference_as_percent_of_the_mean_size": 8.8, "mean_absolute_difference_in_changes_between_members_as_percent_of_their_mean_size": 29.4}}}, {"quantity": "the monoclinic phase's static permittivity normal to the film, with its long axis (when stress-free) at about 55° to the film's normal, its twofold axis at about 55° to the film's normal and the normal within its obtuse angle", "methods_and_checks": ["DFT, for one domain at 0 K, from structures that the learned potential PET-MAD proposed. Each functional has its own relaxations. Against measurements, the static permittivity of stress-free cells in r²SCAN+rVV10 had errors of −31 to +145% (8 values) in HfO2 and its alloys and −11 to +27% (6 values) in ZrO2 and its alloys."], "members": [{"member": "Hf0.5Zr0.5O2", "r²SCAN+rVV10": 22.2, "r²SCAN": 22.6, "PBEsol": 23.0, "LDA": 21.6}, {"member": "HfO2", "r²SCAN+rVV10": 20.8, "r²SCAN": 21.3, "PBEsol": 21.7, "LDA": 20.6}, {"member": "ZrO2", "r²SCAN+rVV10": 23.8, "r²SCAN": 24.3, "PBEsol": 24.5, "LDA": 22.9}], "agreement": {"margin": 0.2, "all methods": {"on_each_member's_sign": {"agree": 3, "disagree": 0}, "on_each_pair's_order": {"agree": 3, "disagree": 0}}, "r²SCAN against r²SCAN+rVV10": {"on_each_member's_sign": {"agree": 3, "disagree": 0}, "on_each_pair's_order": {"agree": 3, "disagree": 0}, "mean_difference": 0.467, "mean_absolute_difference_as_percent_of_the_mean_size": 2.1, "mean_absolute_difference_in_changes_between_members_as_percent_of_their_mean_size": 3.3}, "PBEsol against r²SCAN+rVV10": {"on_each_member's_sign": {"agree": 3, "disagree": 0}, "on_each_pair's_order": {"agree": 3, "disagree": 0}, "mean_difference": 0.8, "mean_absolute_difference_as_percent_of_the_mean_size": 3.6, "mean_absolute_difference_in_changes_between_members_as_percent_of_their_mean_size": 6.7}, "LDA against r²SCAN+rVV10": {"on_each_member's_sign": {"agree": 3, "disagree": 0}, "on_each_pair's_order": {"agree": 3, "disagree": 0}, "mean_difference": -0.567, "mean_absolute_difference_as_percent_of_the_mean_size": 2.5, "mean_absolute_difference_in_changes_between_members_as_percent_of_their_mean_size": 23.3}}}]}